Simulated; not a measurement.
{"fragment": "SiH2OC(CH3)(CHC(CH3)(O))", "formula": "SiC5H9O2", "face": "Co(0001)", "about": "Part of a network of reactions for the thermal atomic layer deposition of Co on itself. The slab was cut from the crystal at rev-vdW-DF2's lattice (a = 2.478, c = 4.003 Å), and is 6.0 Å thick, with its lowest 50% of atoms held. It's a magnet in rev-vdW-DF2, with up to 1.7 μB on an atom, and the learned potentials that proposed its structures take no spin. In rev-vdW-DF2's tests of this slab with Cl, CO and an adatom, a finer k-mesh than the energies' moved an energy of adsorption by up to 0.02 eV (1.2%), a wider cell (where the site was the same) by 0.01 eV (0.7%), and more held layers by 0.02 eV (0.9%), where the percentages are of those energies' mean size. r²SCAN+rVV10 makes the clean slab a stronger magnet than rev-vdW-DF2 does (1.80 μB an atom against 1.67), and can stand apart on it: counted from CH₄ and H₂, it puts a C atom 0.67 eV higher, against at most 0.13 on the pure metals without spin.", "method": "Plane-wave PAW DFT. rev-vdW-DF2 made the structures and vibrations, from starts that learned potentials proposed, and r²SCAN+rVV10, optB88-vdW and RPBE are single points on those structures. optB88-vdW is close kin to rev-vdW-DF2, so their agreement shows little, and RPBE has no dispersion, so it binds large fragments too weakly. A star marks what is adsorbed. Each fragment is alone in its cell on a clean face, where a film that grows is crowded and rough. Energies are electronic, with no zero-point energy unless they say so. The slab is Co64, with its lowest 32 atoms held, in a cell of 0.85 nm² by 22.5 Å, with a dipole correction. Its k-mesh is 2×2 shifted for structures and 3×3 shifted for energies, which are extrapolated from a Gaussian smearing of 0.2 eV. Each energy had a search for lower electronic states. rev-vdW-DF2's also tested for a magnet, and the other methods have spin only where it found one. Free molecules and solids were relaxed in rev-vdW-DF2 too, in cells and meshes of their own, and each method has one cutoff for them and the slab. Atoms count as bonded within 1.22 times the sum of their covalent radii plus 0.1 Å, and hollows of different stacking aren't told apart. Wavenumbers are with the slab held still, so by the reduced mass the stretch of a bond to one of its atoms is too low, by up to about half where that atom is much the lighter.", "search": "The learned potential PET-MAD relaxed 112 starts, which were made by docking it at random sites. It then tried 96 changes to the lowest. Another learned potential relaxed 144 more starts. DFT relaxed 5 of the proposed structures.", "known_errors": ["Against 9 binding energies of H, O and small molecules on Ru, Rh and Ir, derived from measurements, the mean absolute error was 0.33 eV (29% of the mean size) in rev-vdW-DF2, 0.49 (43%) in r²SCAN+rVV10, 0.33 (29%) in optB88-vdW and 0.29 (25%) in RPBE. In rev-vdW-DF2, all of them were too strong. RPBE's error is mostly that of NH₃ and two alkanes, which it binds too weakly or not at all. In rev-vdW-DF2, 7 differences between them of over 0.2 eV (0.61 on average) were 25% off, and 100% had the right sign. So rev-vdW-DF2 missed our pass mark (0.2 eV and 25%, with differences under 50% off and 85% right in sign). Trends between faces are barely tested. No measured case had a halogen, a precursor or a large ligand, or was on Mo or a compound.", "A random 75 early fragments were searched again, about three times as hard and from another seed. In rev-vdW-DF2 that found a state over 0.1 eV lower (3% of a mean formation energy) in 6 of them, by at most 0.8 eV. The larger ones among them had had about 50 to 65 starts on PET-MAD, where later ones have 112."], "first_starts_that_became_something_else_on_PET-MAD": {"SiHOC(CH3)(CHC(CH3)(O))* + H*": 48, "SiOC(CH3)(CHC(CH3)(O))* + 2 H*": 8, "cyclo[C(CH3)(CHC(CH3)(O))OSi]* + 2 H*": 7, "acac* + 2 H* + Si*": 7, "others": 15}, "formation_energy_eV": {"reaction": "5 CH4(g) + 2 H2O(g) + SiH4(g) → SiH2OC(CH3)(CHC(CH3)(O))* + 9.5 H2(g)", "rev-vdW-DF2": 2.44, "r²SCAN+rVV10": 2.93, "optB88-vdW": 2.51, "RPBE": 5.82, "range": "3.38 eV, 99% of their mean size (0.49 eV without RPBE)", "signs": "agree"}, "in_rev-vdW-DF2": {"bonded": "C to 1 Co (×2); O to 2 Co; C to 3 Co; Si to 3 Co; H to 1 Co", "bonds_to_the_slab_Å": {"C5–Co(s)": [2.02], "O6–Co(s)": [1.98, 2.09], "C7–Co(s)": [2.17, 2.25, 2.36], "C9–Co(s)": [2.06], "Si15–Co(s)": [2.21, 2.27, 2.7], "H17–Co(s)": [1.55]}, "own_bonds_Å": {"C1–C5": 1.5, "C5–O6": 1.37, "C5–C7": 1.47, "C7–C9": 1.47, "C9–C10": 1.51, "C9–O14": 1.4, "O14–Si15": 1.69, "Si15–H16": 1.5, "Si15–H17": 1.85}, "bader_charge_e": -0.64, "bader_charges_e": {"C1": 0.03, "C5": 0.46, "O6": -1.05, "C7": -0.22, "C9": 0.41, "C10": 0.03, "O14": -1.31, "Si15": 1.81}, "work_function_eV": {"clean": 5.21, "with_it": 4.44}, "d_band_centre_of_the_bonded_atoms_when_clean_eV": -1.39, "moment_of_the_cell_μB": {"clean": 106.89, "with_it": 104.03}, "largest_move_of_a_slab_atom_Å": 0.16, "wavenumbers_cm-1": "83 90 118 136 164 168 197 220 245 257 272 289 314 340 353 372 427 464 485 526 580 615 689 768 777 875 933 971 988 1000 1030 1064 1142 1164 1223 1296 1344 1347 1405 1409 1419 1421 1680 2108 2567 2894 2917 2955 2975 3007 3089", "poses_and_their_eV_above_it_on_the_structures_mesh": [["C to 1 Co (×2); O to 2 Co; C to 3 Co; Si to 3 Co; H to 1 Co", 0.0], ["C to 1 Co (×2); O to 2 Co; C to 2 Co; Si to 3 Co; H to 1 Co", 0.04], ["C to 1 Co (×2); O to 2 Co; C to 2 Co; Si to 3 Co; H to 1 Co", 0.28], ["C to 1 Co (×2); O to 3 Co; Si to 3 Co; H to 1 Co", 0.31], ["C to 1 Co (×2); O to 1 Co (×2); C to 3 Co; Si to 3 Co; H to 1 Co", 0.52]], "structure_Å": "C1 0.00 0.00 3.03; H2 1.01 -0.35 3.23; H3 0.03 1.06 2.72; H4 -0.59 -0.07 3.96; C5 -0.70 -0.82 1.98; O6 -1.90 -0.28 1.60; C7 -0.54 -2.26 1.78; H8 -1.54 -2.80 1.85; C9 0.58 -3.11 2.20; C10 0.25 -4.40 2.91; H11 1.11 -5.09 2.89; H12 -0.62 -4.91 2.47; H13 0.02 -4.18 3.97; O14 1.68 -2.50 2.82; Si15 2.98 -2.04 1.84; H16 3.91 -1.56 2.92; H17 3.68 -3.71 1.50; Co(s) -0.21 -1.02 0.03; Co(s) -1.58 1.12 0.08; Co(s) -2.87 -1.03 0.05; Co(s) 0.89 -3.19 0.16; Co(s) -1.56 -3.17 0.00; Co(s) 2.20 -1.00 -0.02; Co(s) 3.43 -3.23 0.04; Co(s) 4.63 -1.02 -0.03"}, "run_times": ["a search for a fragment's poses with the learned potential PET-MAD (81 atoms): 868 s on 16 vCPUs (AMD EPYC).", "relaxations with a learned potential, and not DFT (81 atoms): 31 s on one shared H100.", "rev-vdW-DF2 relaxation of a slab, 6 runs (64 to 81 atoms): 82 to 490 s each on 16 vCPUs (AMD EPYC, Intel Xeon).", "rev-vdW-DF2 single point on a slab, with a search for lower electronic states, 4 runs (64 to 81 atoms): 138 to 613 s each on 16 vCPUs (Intel Xeon).", "r²SCAN+rVV10 single point on a slab, with a search for lower electronic states, 2 runs (64 to 81 atoms): 241 to 427 s each on 16 vCPUs (AMD EPYC).", "optB88-vdW single point on a slab, with a search for lower electronic states, 2 runs (64 to 81 atoms): 277 to 776 s each on 16 vCPUs (Intel Xeon).", "RPBE single point on a slab, with a search for lower electronic states, 2 runs (64 to 81 atoms): 124 to 194 s each on 16 vCPUs (AMD EPYC, Intel Xeon).", "rev-vdW-DF2 force constants of an adsorbate by finite differences in the DFT code, 3 runs (81 atoms): 723 to 1,861 s each on 16 vCPUs (AMD EPYC, Intel Xeon)."]}